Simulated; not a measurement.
{"formula": "Rb2WS4", "space_group": "Pnma", "property": "refractive index and optical absorption", "method": {"name": "r²SCAN+rVV10 by independent particles, moved to HSE06's gap, without excitons, local fields, phonons or spin–orbit coupling", "program": "dft", "known_error": "In our tests on 54 crystals with direct gaps over 1.2 eV, it missed the refractive index measured below the gap by 3% on average, while Abbe numbers were about a quarter too high, and absorption near the edge was often only half the measured."}, "notes": ["If p, d or f levels of W form a band edge, spin–orbit coupling mixes them, which can brighten a weak or forbidden transition, though not one that parity forbids, and can shrink the spread between polarisations.", "The onsets share the error of HSE06's gap. In our tests on 150 semiconductors to which it gave 1 to 4 eV, HSE06 missed the measured gap by 0.3 eV on average, and was up to about 1 eV too narrow in ionic ones.", "The remaining notes are on the crystal's structure and ground state.", "The gap in r²SCAN+rVV10 is typically 20 to 30% too narrow, by our tests."], "structure": {"cell": {"a": 9.624, "b": 6.993, "c": 12.384}, "sites": [["Rb", "4c", 0.0412, 0.25, 0.1664], ["Rb", "4c", 0.3404, 0.25, 0.8908], ["W", "4c", 0.2517, 0.25, 0.5727], ["S", "4c", 0.213, 0.25, 0.3984], ["S", "4c", 0.4764, 0.25, 0.6075], ["S", "8d", 0.1549, 0.503, 0.6438]], "relaxed_in": "r²SCAN+rVV10", "starting_structure": "a measured one from the Crystallography Open Database"}, "values": {"refractive_index_at_long_wavelengths": 2.2, "electronic_permittivity": 4.84, "refractive_index_at_589_nm": 2.39, "refractive_index_at_589_nm_by_polarisation": {"along a": 2.36, "along b": 2.41, "along c": 2.39}, "birefringence_at_long_wavelengths": 0.024, "birefringence_at_589_nm": 0.047, "abbe_number": 6.9, "onset_of_direct_absorption_at_1_per_μm_eV": 2.9, "onset_above_band_gap_eV": 0.14, "onset_of_direct_absorption_at_10_per_μm_eV": 3.15, "direct_absorption_at_589_nm_per_μm": 0, "efficiency_of_an_ideal_solar_cell_0.5_μm_thick_by_direct_absorption_percent": 5.8}, "ground_state": {"method": "r²SCAN+rVV10", "program": "dft", "energy_above_hull_meV_per_atom": 0, "magnetic_order": "none"}, "notes_on_the_results": {"notes": ["Every transition is moved up by 0.58 eV, which makes the least direct gap 2.76 eV, as in HSE06. That is also its band gap.", "The transition across r²SCAN+rVV10's least direct gap, at Γ, is forbidden or nearly so: its Kane energy 2|p|²/m is under 0.01 eV. The first transition at that point whose mean Kane energy is 1 eV or more lies 0.33 eV higher.", "Some polarisation reaches 1 per μm at 2.84 eV, and at 3.14 eV all of them do, a spread of 0.30 eV. By axis, it is first reached at 3.14 eV along a, 2.84 eV along b and 2.94 eV along c.", "Up to 10 eV, the mean ε₂, smoothed by 0.1 eV, has peaks of 6.3 at 3.4 eV, 7.3 at 4.8 eV, 3.6 at 5.9 eV and 5.3 at 7.4 eV.", "Sunlight (AM1.5G) offers 3.4 mA/cm² above the band gap of 2.76 eV, of which a film 500 nm thick on a mirror, with no reflection at its front, absorbs 2.6. With only the radiative loss of a perfect absorber with that gap, a film's efficiency would be 5.8%."]}, "run_times": {"this_property": ["HSE06 single point with band energies (28 atoms, 12 k-points, bands at 6 k-points): 40 s on 32 vCPUs (AMD EPYC).", "r²SCAN+rVV10 single point with independent-particle optics, 2 runs (28 atoms, 24 k-points): 30 s (1 k-point for the optics, 72 empty bands) and 8.3 min (166 empty bands, k·p interpolation between the k-points) on 16 vCPUs (AMD EPYC).", "Together these used 2.7 vCPU-hours."]}}